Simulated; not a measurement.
{"formula": "ZnSb", "space_group": "Pbca", "property": "sound speeds, the Debye temperature, and rough estimates of the thermal conductivity", "method": {"name": "Christoffel's equation for sound, starting from the crystal as relaxed in BEEF-vdW", "program": "VASP 6.6.1", "run_in": "BEEF-vdW", "by_quantity": ["Debye temperature, longitudinal speed of sound, transverse speed of sound: BEEF-vdW, from the elastic constants"], "in_general": "The elastic constants, from strained cells in the ground state's own method, give the speeds and the Debye temperature. Cahill's model gives the conductivity of a glass, and Slack's formula a rough one for the crystal, with no scattering calculated and the anharmonicity guessed from Poisson's ratio. In our test on 51 measured crystals, with r²SCAN's elastic constants, Slack's was typically off by a factor of 2.6, either way. The ground state's own program gives the stresses. Our own scripts fit the elastic constants to them, and apply the published formulas."}, "values": {"longitudinal_sound_speed_of_a_polycrystal_in_km/s": 3.57, "shear_sound_speed_of_a_polycrystal_in_km/s": 2.09, "Debye_mean_of_the_sound_speeds_in_km/s": 2.31, "highest_sound_speed_in_any_direction_in_km/s": 3.79, "lowest_sound_speed_in_any_direction_in_km/s": 1.79, "acoustic_impedance_of_a_polycrystal_in_MRayl": 21.2, "Debye_temperature_from_the_elastic_constants_in_K": 232, "least_lattice_thermal_conductivity_at_300_K_by_Cahill's_model_in_W/(m_K)": 0.47, "lattice_thermal_conductivity_at_300_K_by_Slack's_formula_in_W/(m_K)": 2.8}, "structure": {"cell": {"a": 6.392, "b": 7.897, "c": 8.288}, "sites": [["Zn", "8c", 0.0444, 0.1087, 0.1271], ["Sb", "8c", 0.1402, 0.5824, 0.8911]], "relaxed_in": "BEEF-vdW", "starting_structure": "a measured one from the Crystallography Open Database"}, "notes_on_the_results": {"notes": ["Sound, from the elastic constants by VASP's BEEF-vdW: in a polycrystal 3.57 km/s lengthwise and 2.09 in shear, from a bulk modulus of 41.0 GPa, a shear modulus of 26.0 GPa and a density of 5.94 g/cm³. Its acoustic impedance is 21.2 MRayl.", "The three waves' speeds in km/s are 3.34, 2.46 and 2.15 along a; 3.71, 2.15 and 1.79 along b; 3.60, 2.46 and 1.79 along c. Over all directions they range from 1.79 to 3.79.", "Debye temperature: 232 K, from a mean speed of 2.31 km/s, which is over the single crystal's directions and weights the slowest waves most.", "Cahill's model gives 0.47 W/(m K) at 300 K for the conductivity that its lattice would have as a glass, which is roughly the least that it could have.", "Slack's formula gives 2.8 W/(m K) at 300 K, for 16 atoms in the primitive cell and a Grüneisen parameter of 1.45, which is only guessed from Poisson's ratio, 0.24. No scattering of phonons was calculated."]}, "run_times": {"this_calculation": ["The learned potential PET-OMat, finite-difference Hessian to precondition DFT's relaxation, 6 runs (16 atoms): 12 to 13 s each on 4 vCPUs (AMD EPYC), summing to 77 s.", "VASP, BEEF-vdW relaxation in a fixed cell for the elastic constants, 6 runs (16 atoms, 504 k-points): from 30 min to 68 min (both of those: 3 steps) on 32 vCPUs, summing to 4.3 h.", "Together these used 139 vCPU-hours."]}}